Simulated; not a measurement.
{"formula": "Ti5Sn", "space_group": "P-62m", "property": "optical response and colour of a metal", "method": {"name": "r²SCAN", "program": "dft", "known_error": "In our tests on 21 metals, its reflectance near 633 nm missed the measured one by 4 percentage points in the median, but by 19 to 28 in copper, TiN and AuAl₂, and in an earlier test by 38 in VN."}, "notes": ["The spectrum is that of independent particles, without local fields or spin–orbit coupling. The free electrons' damping isn't calculated, but taken as 0.1 eV. The transitions between bands are smeared by 0.1 eV, and their lifetimes, which would smooth peaks and dips, are left out.", "A reflectance is a flat surface's at normal incidence, and the colour is that of its mirror reflection in daylight. They and ε are means over polarisations. The film is free-standing and has that mean ε, and the sunlight is AM1.5G. The sphere is far smaller than the wavelength, and a value for a range is a mean over photon energy.", "These are the figures of the magnetic order that is given, and can change much with that order. The plasma energy and colour can be far off if the moments are false.", "The lowest plasmon is taken as the first energy at which ε₁ rises through zero with an ε₂ under 2, or under 5 if that zero is sharp. The strongest peak of energy loss can lie far higher. Over 8 eV ε₁ often grazes zero, so the plasmon can be many eV wide, and another zero could have counted. Its energy hasn't been tested against measurement."], "caution": "The crystal's structure or ground state is in some doubt; see the notes after the results.", "structure": {"cell": {"a": 5.09, "c": 4.776}, "sites": [["Ti", "2c", "1/3", "2/3", 0], ["Ti", "3g", 0.3245, 0, 0.5], ["Sn", "1a", 0, 0, 0]], "relaxed_in": "r²SCAN", "starting_structure": "a calculated one from the Open Quantum Materials Database"}, "values": {"unscreened_plasma_energy_of_free_electrons_eV": 2.71, "least_unscreened_plasma_energy_over_polarisations_eV": 2.2, "polarisation_of_plasmon_and_onset": "along c", "lowest_plasmon_eV": 17.18, "interband_onset_eV": null, "reflectance_percent": {"450 nm": 52, "550 nm": 57, "633 nm": 57, "650 nm": 59}, "permittivity_at_633_nm": {"ε1": -1.8, "ε2": 22}, "interband_ε2": {"0.5 eV": 44, "0.75 eV": 40, "1 eV": 43, "1.25 eV": 36, "1.5 eV": 34, "2 eV": 21, "3 eV": 15, "5 eV": 6.5}, "plasmonic_quality_−ε1/ε2_at_633_nm": 0.08, "colour_CIELAB": {"L*": 80, "a*": -3, "b*": 3, "C*": 4}, "sunlight_absorbed_by_an_opaque_piece_percent": 41, "daylight_through_a_10_nm_film_percent": 19, "width_of_hyperbolic_range_eV": 0.0, "absorption_of_a_small_sphere_in_water_um2_per_um3": {"400 to 700 nm": 14, "700 to 1350 nm": 3.8}, "mean_interband_ε2_from_800_to_2500_nm": 39}, "ground_state": {"method": "r²SCAN", "program": "dft", "energy_above_hull_meV_per_atom": 75, "magnetic_order": "ferrimagnetic", "kind_of_order_is_decided_in_this_method": false}, "notes_on_the_results": {"notes": ["The free electrons' plasma energy is 2.71 eV (2.2 across c and 3.5 along c). The plasmon is given for light polarised along c, where the crystal conducts best. That polarisation's ε₁ first rises through zero at 0.49 eV, but with an ε₂ of 45 that is too damped to count as a plasmon. The lowest zero that is sharp, or has little loss, is the plasmon at 17.18 eV.", "For light polarised along c, the ε₂ of the transitions between bands is already over 1 at 0.3 eV, the lowest energy that is looked at, so no onset is given. A clear window, in which it stays under 1 just above the plasmon, is looked for only where the plasmon lies under 5 eV.", "At 633 nm, depending on the polarisation, it reflects 55% across c and 60% along c, a contrast of 5 points.", "The absorption of a small sphere of it in water has no strong, clear peak between 0.5 and 5 eV, but rises to 79 μm² per μm³ by 5 eV. The sphere's plasmon needs ε₁ near −3.5 and a small ε₂.", "From 1.98 eV to 2.26 eV, ε₁ is negative for one polarisation and positive for another, and that is the widest of several such stretches. But to count as hyperbolic it has to be larger in size than ε₂ in both, and no such range is 0.05 eV wide. Within that stretch it comes nearest at 2.14 eV, where ε is 3.3 + 23i across c and −3.0 + 22i along c.", "The remaining notes are on the crystal's structure and ground state.", "Another structure of this formula, one from Alexandria in space group Cmmm, lies 55 meV per atom below the crystal.", "The magnetic order is undecided, since the lowest states are too close to rank with confidence. DFT often gives a metal weak moments that the real one lacks, so this one's may not be real."]}, "run_times": {"this_property": ["r²SCAN single point with independent-particle optics (6 atoms, 1,100 k-points, 97 bands, k·p interpolation between the k-points, spin-polarised): 3.6 min on 4 vCPUs (Intel Xeon)."]}}